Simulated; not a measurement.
{"formula": "CsNpPuO6", "space_group": "C2/m", "property": "relaxed structure and formation energy", "method": {"name": "r²SCAN+U (U = 1 eV on Np and 1 eV on Pu)", "program": "dft", "known_error": "On 18 oxides and halides of Np and Pu in our tests, each left out of the fit of its elements' energies, it missed measured formation enthalpies by 0.04 eV per atom on average, but, partly against estimated enthalpies, it put some halides 0.05 to 0.27 too low."}, "notes": ["A learned potential took the relaxation's first steps, and DFT finished it. No distortion of lower symmetry was looked for, except any that an order of spins or orbitals brings, so the crystal may be unstable against one.", "The values with spin–orbit coupling rest on a further run, with no atom moved and the spins started along c. All the others leave it out.", "The hull is built from a list of measured and predicted phases of these elements, in the same method. Most of those were relaxed by a learned potential and then loosely by DFT, which in a few left the potential's cell as it was.", "The energies of the metals with a U, and of O₂, F₂ and Cl₂, each have a shift that is fitted to measured formation enthalpies.", "The density takes Pu's mass number as 244.", "A label such as Np1 counts that element's sites, in the structure's order.", "The formation energy is relative to bcc Cs, Np's fitted energy, Pu's fitted energy and O₂'s fitted energy.", "Our list of phases has no other structure of this formula, so none was compared.", "The moments on neptunium and plutonium are the spins alone, without the orbital moment, which opposes the spin and is usually as large or larger. The real moments on neptunium and plutonium, and their order, may be quite different, or they may vanish.", "Neptunium and plutonium have no stable isotopes, so this crystal is radioactive.", "The formation energy isn't corrected for spin–orbit coupling.", "In our tests on NpO₂ and PuO₂, the gap in r²SCAN+U was 0.9 to 1.4 eV too narrow (against the measured gaps in McCleskey et al., J. Appl. Phys. 113, 013515, 2013).", "With spin–orbit coupling a gap in r²SCAN+U is usually too narrow, so it needn't be nearer the real one than the gap without.", "r²SCAN+U can choose the wrong magnetic order, or give one to a crystal that really has none."], "caution": "Some of these results are doubtful; see the notes after them.", "structure": {"cell": {"a": 13.633, "b": 7.791, "c": 7.936, "beta": 125.45}, "sites": [["Cs", "4i", 0.379, 0, 0.6398], ["Np", "2a", 0, 0, 0], ["Np", "2c", 0, 0, 0.5], ["Pu", "4e", 0.25, 0.25, 0], ["O", "4i", 0.0634, 0, 0.2934], ["O", "4i", 0.3191, 0, 0.0705], ["O", "8j", 0.12, 0.1812, 0.6685], ["O", "8j", 0.1253, 0.194, 0.063]], "relaxed_in": "r²SCAN+U (U = 1 eV on Np and 1 eV on Pu)", "before_relaxation": {"source": "a calculated one from the Alexandria database", "space_group": "Imma", "cell": {"a": 7.816, "b": 7.942, "c": 11.165}, "sites": [["Cs", "4e", 0, 0.25, 0.6243], ["Np", "4a", 0, 0, 0], ["Pu", "4c", 0.25, 0.25, 0.25], ["O", "4e", 0, 0.25, 0.3171], ["O", "4e", 0, 0.25, 0.9366], ["O", "16j", 0.1875, 0.0565, 0.1228]]}}, "values": {"formation_energy_eV_per_atom": -2.849, "energy_above_hull_meV_per_atom": 51, "band_gap_eV": 1.45, "gap_is_direct": false, "least_direct_gap_eV": 1.47, "density_g_per_cm3": 6.87, "volume_Å3_per_atom": 19.07, "magnetic_order": "ferrimagnetic", "kind_of_order_is_decided_in_this_method": true, "net_moment_μB_per_formula_unit": 3.0, "band_gap_with_spin_orbit_eV": 1.3, "dimensions_of_bonding": 3, "is_polar": false, "nearest_neighbours_Å": {"Np–O": 1.96, "Pu–O": 2.08, "Cs–O": 3.35}, "neighbours": {"Cs": "18 O at 3.35 to 4.10 Å", "Np1": "6 O (2 at 1.96 and 4 at 2.11 Å) [NpO₆ octahedron]", "Np2": "6 O (4 at 1.98 and 2 at 2.25 Å) [NpO₆ octahedron, uneven bonds]", "Pu": "6 O (2 at 2.08, 2 at 2.09 and 2 at 2.22 Å) [PuO₆ octahedron]", "O1": "2 Np at 1.96 and 2.25 Å (141° apart) and 3 Cs (1 at 3.51 and 2 at 3.95 Å)", "O2": "2 Pu at 2.09 Å (137° apart) and 1 Cs at 3.35 Å", "O3": "1 Np at 1.98 Å, 1 Pu at 2.22 Å and 3 Cs (1 at 3.49, 1 at 3.93 and 1 at 4.02 Å)", "O4": "1 Pu at 2.08 Å, 1 Np at 2.11 Å and 2 Cs at 3.38 and 3.89 Å"}, "shortest_distances_of_other_pairs_Å": {"Pu–Pu": 3.9, "Np–Pu": 3.93, "Np–Np": 3.97}, "lowest_mixture_of_other_formulas": [{"formula": "CsNpO4", "space_group": "P2_1/c", "share_of_atoms": 0.667, "formation_energy_eV_per_atom": -2.544, "structure_is_by_analogy": true}, {"formula": "PuO2", "space_group": "Fm-3m", "share_of_atoms": 0.333, "formation_energy_eV_per_atom": -3.613, "structure_is_from": "the Materials Project"}], "energy_above_that_mixture_meV_per_atom": 51}, "notes_on_the_results": {"notes": ["The crystal's relaxation began in space group Imma with 18 atoms in the primitive cell, and didn't keep that symmetry.", "Through its 6 O, each Np shares corners with 2 Np (Np–O–Np 141°) and 4 Pu. Through its 6 O, Pu shares corners with 4 Np and 2 Pu (Pu–O–Pu 137°). That count leaves out Cs.", "Occupations of the f shells' natural orbitals, out of 1 for each spin, with U = 1 eV on Np and 1 eV on Pu: Np2, majority 1.00, 0.43 × 2, 0.23, 0.17, 0.13, 0.12 and minority 0.32 × 2, 0.16, 0.15, 0.11 × 2, 0.00; Np1, majority 1.00, 0.45, 0.31 × 2, 0.15, 0.14, 0.10 and minority 0.34, 0.23, 0.22, 0.15, 0.14, 0.11, 0.00; Pu, majority 0.98 × 3, 0.37 × 2, 0.22, 0.05 and minority 0.22, 0.21, 0.16, 0.09, 0.06 × 2, 0.00. These 5f orbitals are found without spin–orbit coupling, which would mix them, so the real states are combinations of them.", "The electrons with a U may settle in several states, and this is the lowest that a search found in this cell. The orbitals with a U have less symmetry than the starting structure, and the atoms were free to follow. An order of f orbitals can distort a crystal far more here than it really does.", "The band gap is indirect, from the zone-boundary point k = (0, 0, 0.5) to Γ. Both edges of the gap belong to the majority spin. The least direct gap within one spin lies at Γ. Here k is in the reciprocal axes of the conventional cell."]}, "run_times": {"relaxation_and_ground_state": ["The learned potential PET-OMat, first guess at the structure, which DFT may not use (18 atoms): 18 s on 4 vCPUs (Intel Xeon).", "r²SCAN+U single point, 14 runs (18 atoms): from 43 s (16 k-points, spin-polarised, light settings) to 5.0 min (3×3×3 k-mesh, spin-polarised) on 4 vCPUs (Intel Xeon), summing to 29 min.", "r²SCAN+U single point, 15 runs (spin-polarised): from 23 s (18 atoms, 3×3×3 k-mesh, light settings) to 4.8 min (36 atoms, 64 k-points) on 16 vCPUs (Intel Xeon), summing to 31 min.", "r²SCAN+U search for the lowest filling of the orbitals, 3 runs (18 atoms, 2×2×2 k-mesh, spin-polarised, light settings): 65 s to 20 min each on 4 vCPUs (Intel Xeon), summing to 26 min.", "r²SCAN+U relaxation, 3 runs (spin-polarised): from 48 s (18 atoms, 3×3×3 k-mesh, 2 steps) to 7.3 min (18 atoms, 3×3×3 k-mesh, 20 steps) on 16 vCPUs (Intel Xeon), summing to 12 min.", "r²SCAN+U single point with band energies, 3 runs (18 atoms, spin-polarised): from 55 s (16 k-points, bands at 16 k-points) to 2.9 min (128 k-points, bands at 21 k-points) on 16 vCPUs (Intel Xeon), summing to 5.9 min.", "r²SCAN+U+SOC single point with band energies, 2 runs (18 atoms, 16 k-points): 3.6 min (bands at 16 k-points) and 22 min (with a search for the band edges over many further k-points) on 16 vCPUs (Intel Xeon).", "Together these used 24 vCPU-hours."]}}